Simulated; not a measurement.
{"formula": "NaMnF3", "space_group": "Pnma", "property": "relaxed structure and ground state", "method": {"name": "LAK", "program": "VASP 6.6.1", "in_general": "The crystal is relaxed with density functional theory in VASP, a plane-wave PAW code, using LAK, a meta-GGA functional, with spin. DFT starts from a learned potential's guess (PET-MAD or PET-OMat) where that lies near the starting structure, and from the starting structure too where the guess goes far. A few collinear magnetic orders are tried wherever a moment survives, and the relaxation keeps the starting symmetry unless such an order lowers it. All this is at 0 K, for perfectly ordered crystals, without zero-point energy, spin–orbit coupling, a Hubbard U or long-range dispersion forces. VASP gives the energies, forces and stresses, and our own optimiser moves the atoms and the cell, with the stress corrected for the finite cutoff."}, "structure": {"cell": {"a": 5.737, "b": 7.955, "c": 5.477}, "sites": [["Na", "4c", 0.0631, 0.25, 0.5205], ["Mn", "4a", 0, 0, 0], ["F", "4c", 0.4398, 0.25, 0.3703], ["F", "8d", 0.1954, 0.5689, 0.3098]], "relaxed_in": "LAK", "starting_structure": "a measured one from the Crystallography Open Database", "before_relaxation": {"space_group": "Pnma", "cell": {"a": 5.747, "b": 8.004, "c": 5.548}, "sites": [["Na", "4c", 0.0532, 0.25, 0.4926], ["Mn", "4a", 0, 0, 0], ["F", "4c", 0.4466, 0.25, 0.3792], ["F", "8d", 0.1935, 0.5578, 0.3124]]}}, "values": {"volume_Å3_per_atom": 12.5, "density_g_per_cm3": 3.59, "formation_energy_eV_per_atom": -3.107, "band_gap_eV": 3.15, "least_direct_gap_eV": 3.25, "magnetic_order": "antiferromagnetic", "net_spin_moment_μB_per_formula_unit": 0.0, "largest_atomic_spin_moment_μB": 4.23}, "measured": ["Measured at an unlisted temperature: a = 5.747 Å, b = 8.004 Å and c = 5.548 Å (Ricerca Scientifica 39, 21, 1969; COD 1527946). The relaxed volume is 2.0% smaller. In the measured cell, the relaxed fractional coordinates put every atom within 0.17 Å of its measured place."], "notes_on_the_results": {"notes": ["Relaxed NaMnF₃: space group Pnma, 20 atoms in the primitive cell, 12.50 Å³ per atom, 3.59 g/cm³", "Neighbours: Na has 8 F (6 at 2.25 to 2.55 and 2 at 2.89 Å) [1 more F at 3.41 Å]. Mn has 6 F (4 at 2.11 and 2 at 2.14 Å) [MnF₆ octahedron, angles 87 to 93°]. F1 has 2 Mn at 2.14 Å and 2 Na at 2.25 and 2.31 Å. F2 has 2 Mn at 2.11 Å and 3 Na (1 at 2.27, 1 at 2.55 and 1 at 2.89 Å). The shortest Na–Mn distance is 3.20 Å, Na–Na 3.81 Å and Mn–Mn 3.97 Å.", "Formation energy: −3.107 eV per atom, from bcc Na (space group Im-3m), antiferromagnetic δ-Mn (space group Im-3m, not its usual form) and F₂ molecules.", "Magnetism: antiferromagnetic, with no net moment. Spins are opposed in all of the Mn–Mn pairs at 3.97 Å and in none at 5.48 Å. The spins form alternating (110) layers, 2.3 Å apart. The pairs that F bridges at over 140° are Mn–F–Mn at 3.97 Å (141°), all opposed. The moments within atomic spheres, whose radii are about 0.4 of each atom's shortest bond and so grow with it, are Mn ±4.23 μB.", "This is the lowest state found from 17 collinear starts. On the structure relaxed from parallel spins, rougher runs with fewer k-points give the states these energies in meV per Mn, by the share of Mn–Mn pairs that are opposed: this order (all at 3.97 Å, none at 5.48 Å and none at 5.62 Å), −36; 5/6 at 3.97 Å, none at 5.48 Å and half at 5.62 Å, −32; 2/3 at 3.97 Å, none at 5.48 Å and all at 5.62 Å, −26; half at 3.97 Å, none at 5.48 Å and half at 5.62 Å, −19.7; parallel, 0. With the full k-points, and relaxed only where that promised a gain, this state lies 37 meV per Mn below parallel spins. This order promised next to none, so its structure is the one to which the parallel start relaxed. The list leaves out further states, from −19.1 up.", "Band gap (LAK): 3.15 eV, indirect, from the zone-boundary point k = (0, 0.5, 0.5) to Γ. The least direct gap is 3.25 eV, at Γ. Here k is in the reciprocal axes of the conventional cell."]}, "run_times": {"this_calculation": ["VASP, LAK single point, 15 runs (spin-polarised, light settings): from 5.1 min (20 atoms, 24 k-points) to 30 min (40 atoms, 12 k-points) on 4 vCPUs, summing to 4.5 h.", "VASP, LAK single point, 7 runs (spin-polarised): from 5.1 min (20 atoms, 24 k-points, light settings) to 18 min (40 atoms, 16 k-points, light settings) on 16 vCPUs (AMD EPYC), summing to 80 min.", "The learned potential PET-OMat, finite-difference Hessian to precondition DFT's relaxation (20 atoms): 11 s on 4 vCPUs (AMD EPYC).", "VASP, LAK relaxation (20 atoms, 24 k-points, spin-polarised, 6 steps): 31 min on 16 vCPUs (AMD EPYC).", "VASP, LAK single point with band energies (20 atoms, 90 k-points, bands at 112 k-points, spin-polarised): 24 min on 16 vCPUs (Intel Xeon).", "Together these used 54 vCPU-hours."]}}